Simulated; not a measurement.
{"formula": "Ca4HoO(BO3)3", "space_group": "Cm", "property": "spontaneous polarisation and its reversal", "method": {"name": "r²SCAN, by the Berry phase along a path from a relaxed non-polar structure, at 0 K", "program": "Our DFT code, with our own scripts for that structure, the path, the branch and the barrier", "known_error": "The error of these figures isn't known, since our tests against measurement counted no such run."}, "notes": ["Of three far references that were found, DFT was given only the one that a learned potential, PET-OMat, chose after relaxing each itself. No value here is the potential's.", "References were sought only in the crystal's primitive cell. An antipolar order that needs a larger cell wasn't tried, and could lie far lower, even below the crystal.", "The search can miss a real ferroelectric, as in our tests it did NaNO₂, which reverses by turning its groups.", "The remaining notes are on the crystal's structure and ground state.", "Ho is calculated as trivalent, with its 4f electrons held in the core, so their moment and levels are left out. Its PAW file is pslibrary's, regenerated with an added f projector that was set by agreement with VASP.", "The gap in r²SCAN is usually too narrow, but the 4f levels that are left out, above all Pr's and Tb's, can really lie inside a wide gap, and make the real one narrower still."], "caution": "Some of these results are doubtful; see the notes after them.", "values": {"spontaneous_polarisation_μC_per_cm2": null, "switching_barrier_upper_bound_meV_per_atom": null, "polar_well_depth_upper_bound_meV_per_atom": null, "ideal_switching_field_upper_bound_MV_per_cm": null}, "structure": {"cell": {"a": 8.05, "b": 15.956, "c": 3.514, "beta": 101.18}, "sites": [["Ca", "4b", 0, 0.1119, 0], ["Ca", "4b", 0.1198, 0.317, 0.324], ["Ho", "2a", 0.3619, 0, 0.6757], ["B", "2a", 0.7306, 0, 0.3717], ["B", "4b", 0.3078, 0.1936, 0.7534], ["O", "2a", 0.1912, 0, 0.0971], ["O", "2a", 0.556, 0, 0.2751], ["O", "4b", 0.1487, 0.1731, 0.5569], ["O", "4b", 0.3172, 0.4253, 0.42], ["O", "4b", 0.331, 0.2679, 0.9529], ["O", "4b", 0.4432, 0.14, 0.7471]], "relaxed_in": "r²SCAN", "starting_structure": "a calculated one from the Open Quantum Materials Database"}, "ground_state": {"method": "r²SCAN", "program": "our DFT code", "energy_above_hull_meV_per_atom": 5, "magnetic_order_without_4f_moments": "none"}, "notes_on_the_results": {"notes": ["This run failed a check, so its figures are only in these notes, as calculated, and aren't given as values. The route that was found is so long and so high that it says little of the crystal's own polarisation.", "The polarisation came out as 29.2 μC/cm², along [−0.36 0 −1]. The polarisation is the change from the reference, a non-polar structure halfway to the reversed crystal, on the one branch that the Berry phase follows over 11 points of a path from there to the crystal, which are interpolated and not relaxed. It is the charge that this route carries, and one that moves other atoms, or turns whole molecules, can give another size or the opposite sign.", "Relaxed with its symmetry held, the reference has space group Immm, and came out 169 meV per atom above the crystal.", "With its own axes and origin, it has a = 3.636 Å, b = 8.312 Å and c = 15.999 Å, with Ca at 8l (0, 0.209, 0.3711), Ho at 2a (0, 0, 0), B at 2d (0.5, 0, 0.5), B at 4i (0, 0, 0.1941), O at 4h (0, 0.3236, 0.5), O at 4i (0, 0, 0.2782), O at 4j (0.5, 0, 0.4213) and O at 8l (0, 0.1397, 0.1466).", "From the reference to the crystal, the crystal's sites move along the polarisation by Ca1 +0.09, Ca2 +0.58, Ho +0.08, B1 +0.15, B2 +0.11, O1 −0.20, O2 +0.20, O3 +0.34, O4 −0.35, O5 −0.49 and O6 +0.50 Å, measured from the mean of the O atoms. The largest shift in any direction is 1.21 Å, of Ca.", "Barrier to reversal: at most 182 meV per atom, at 62% of the way from the crystal to the reference. The points between the two are interpolated and not relaxed, so the hump may be far smaller or absent on a better path, and another route could be easier. Without the hump, the barrier would be the reference's own height.", "Ideal switching field: at most 192 MV/cm, from the path's steepest slope of the energy against the polarisation, with the whole crystal turning over at once. Real crystals switch at far lower fields, by moving the walls between domains, if they don't break down first.", "The path has a gap at every point that was calculated, and the reference's is 3.16 eV.", "The search found only far references, which take a large shear, or a shift of over 1.2 Å for some atom or 0.56 Å as a root mean square. A real crystal may well not switch by so long a route."]}, "run_times": {"this_property": ["The learned potential PET-OMat, screening of polarisation-switching paths (18 atoms, 3 paths): 19 s on 4 vCPUs (AMD EPYC).", "Our DFT code, r²SCAN relaxation, 3 runs (18 atoms): from 11 s (48 k-points, 8 steps) to 18 s (160 k-points, 2 steps) on 16 vCPUs (Intel Xeon), summing to 42 s.", "Our DFT code, r²SCAN single point with band energies (18 atoms, 40 k-points, bands at 110 k-points): 11 s on 16 vCPUs (AMD EPYC).", "Our DFT code, r²SCAN single point with band energies (18 atoms, 40 k-points, bands at 19 k-points): 10 s on 4 vCPUs (AMD EPYC).", "Our DFT code, r²SCAN single point with Berry-phase polarisation, 11 runs (18 atoms, 63 k-points): 12 to 23 s each on 4 vCPUs, summing to 3.0 min.", "Together these used 28 vCPU-minutes."]}}